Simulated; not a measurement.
{"formula": "CrGe", "space_group": "P2_13", "property": "dilute substitutional solute", "of": {"solute": "Se"}, "method": {"name": "r²SCAN supercell, relaxed in a fixed cell and corrected for its strain", "program": "dft", "known_error": "In pure non-magnetic metals, plain r²SCAN missed 22 measured heats of solution by 0.13 eV on average and up to 0.5, 32 changes of volume by 0.6 Å³ and up to 3.8, with transition metals' the worst, and 18 bindings with a vacancy by 0.07 eV and up to 0.2, and all three heats at saturation were 0.3 to 0.7 eV too high; no compound was checked; no magnet was checked in this functional."}, "notes": ["One atom of Se took the place of one of Ge or Cr in an antiferromagnetic supercell of 64 atoms that repeats every 9.8 Å, and the atoms were relaxed in the fixed cell. Each of two unlike sites was calculated.", "The remaining notes are on the crystal's structure and ground state.", "r²SCAN puts the magnetic metals Cr, Fe and Co too low in energy beside many of their compounds, so one that has been made can seem unstable, most of all where that element is among its competing phases.", "A non-collinear magnetic order, of which none was calculated, may be lower.", "r²SCAN can give a metal moments that are too large, or that the real one lacks, and can choose the wrong order.", "r²SCAN's large moments on Cr made several metals' volumes over 5% too large in our tests."], "caution": "The crystal's structure or ground state is in some doubt; see the notes after the results.", "structure": {"cell": {"a": 4.895}, "sites": [["Cr", "4a", 0.1128, 0.1128, 0.1128], ["Ge", "4a", 0.4039, 0.4039, 0.4039]], "relaxed_in": "r²SCAN", "starting_structure": "a calculated one from the Materials Project"}, "values": {"replaces": "Ge", "heat_of_solution_from_its_element_eV": -0.03, "chemical_potential_of_the_replaced_atom_for_that_heat_from_its_element_eV": 0.0, "heat_of_solution_at_saturation_eV": 1.4, "change_of_volume_Å3_per_solute_atom": 6.6}, "ground_state": {"method": "r²SCAN", "program": "dft", "energy_above_hull_meV_per_atom": 69, "magnetic_order": "antiferromagnetic"}, "notes_on_the_results": {"notes": ["Its heat of solution on Ge is −0.03 eV, counted from trigonal Se (space group P3_121), so dissolving it gives off heat. By these energies the host lies above a mixture of other phases, and so can't grow in equilibrium. The conditions that those would set stand in for its growth, with a chemical potential, counted from the element at 0 K, of 0.00 eV for Ge. The heat would be 1.96 eV on Cr. At saturation the heat on Ge is 1.40 eV, with chemical potentials, counted from the elements at 0 K, of −1.43 eV for Se and 0.00 eV for Ge, in equilibrium with elemental Ge, solid Cr₅Ge₃ from the Materials Project and solid Cr₃Se₄ from the Materials Project. The higher the heat at saturation, the less dissolves. The host lies 69 meV per atom above its competing phases of other formulas, and is taken as level with them for the chemical potentials, which is a convention: setting them by the host and some of those phases could move a heat by many times that much.", "With the Se on Ge, relaxing moves the nearest atoms: 7 Cr by 0.01 Å inwards on average; 2 Ge by 0.08 Å outwards on average. The Se ends 0.16 Å off the site, and as nearest neighbours has 7 Cr at 2.46 to 2.79 Å and 5 Ge at 3.02 to 3.17 Å. By the cell's stress and the host's bulk modulus, each atom of Se would swell the crystal by 6.6 Å³, or 45% of a mean atom's volume. The Se itself has next to no moment. The cell has a net moment of 0.74 μB.", "On Cr the Se would change the volume by +19.2 Å³, ends 0.74 Å off the site, has a moment of 0.11 μB, and has 3 Cr at 2.48 to 2.75 Å and 5 Ge at 2.54 to 2.91 Å.", "No site between the atoms was calculated. Each cell was relaxed again after the Se had been pushed 0.3 Å off its place, so that no symmetry could hold it. That gained no more than 0.02 eV. A lower form may still have been missed. Zero-point motion and the entropy of vibrations are left out.", "The remaining notes are on the crystal's structure and ground state.", "In its magnetic order, a distortion strains the crystal by up to 0.4% and shifts atoms by up to 0.07 Å, which is averaged out in the structure that is given."]}, "run_times": {"this_property": ["Choice of a supercell: 3 s on 16 vCPUs (Intel Xeon).", "r²SCAN single point (8 atoms, 1,536 k-points, spin-polarised): 58 s on 16 vCPUs (AMD EPYC).", "r²SCAN single point, 4 runs (spin-polarised): from 46 s (8 atoms, 1,536 k-points) to 13 min (64 atoms, 192 k-points) on 16 vCPUs (AMD EPYC), summing to 24 min.", "r²SCAN relaxation in a fixed cell, 6 runs (64 atoms, 3×3×3 k-mesh, spin-polarised): from 3.6 min (5 steps) to 5.7 min (9 steps) on 16 vCPUs (AMD EPYC), summing to 27 min.", "Together these used 14 vCPU-hours.", "Its runs, timed or not, include those on the perfect crystal, but not any shared ones behind its elements' energies and its competing phases."]}}